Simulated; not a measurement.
{"material": "amorphous SiO₂/largely crystalline HfO₂ with an oxide layer of 50% Lu and 50% V", "family": "dipole layers between amorphous silica and largely crystalline hafnia", "design": {"dopant": "V", "codopant": "Lu", "share": 50}, "added_cations_1e14_per_cm2": {"Lu": 3.63, "V": 3.63}, "method": "Learned potentials made this structure. NEP89 quenched the two films, and PET-MAD relaxed them, and then, with every mass set to 25 u, melted the middle of the stack at 5000 K, held it at 3200 K for 4.5 ps, cooled it to 1400 K in 9 ps and then to 100 K, and relaxed it. r²SCAN at 500 eV (PAW, Γ point, dipole correction) then relaxed it for up to 12 steps, towards 0.12 eV/Å. Atoms tagged 0 stayed where the potentials put them, and those tagged 2 moved as one body. The undoped stacks' and crystalline oxides' values were calculated beforehand in the DFT code, with the same PAW files. A threshold shift is the vacuum step of a blank, which is the same stack with a layer of HfO₂, less this stack's.", "check_against_measurements": "This method missed its check: for six elements, differences between mean shifts were 0.32 V off, where 0.25 was allowed and predicting no change gives 0.44. That supports a large change's direction, and not its size. The other quantities are unchecked. No measured shift was compared for Lu. No measured shift was compared for V.", "limits": "There is no silicon channel, gate metal or fixed charge, and the layer was put at the interface by hand. The potentials have no explicit long-range electrostatics. PET-MAD's energies favour large dipoles more than r²SCAN's do, so it probably exaggerates differences between layers. The slab's free faces can set its gap. The melt's height is fixed by an assumed volume for each oxide, which the added thickness mostly repeats.", "note": "This is one small glass. Its step scatters from glass to glass by 0.6 to 1.2 V, depending on the layer, so only the mean of many is a prediction. A state's shares are as the DFT code divides it among the atoms, and another division would give other shares.", "zero_of_the_shifts": "The blank only adds HfO₂ to HfO₂, which should shift nothing, yet its vacuum step lies 0.26 ± 0.05 V from that of the stack with no layer, for an unknown cause. So the zero of these shifts is unsure by about that much, and those from the blank were mostly more negative than the measured ones. This layer's mean shift is negative from the blank and positive from the stack with no layer, so the calculation doesn't show which way it moves a threshold.", "threshold_shift_of_all_cells_V": {"mean": -0.132, "standard_error": 0.076, "cells": 128, "mean_from_the_stack_with_no_layer": 0.132}, "r2SCAN": {"vacuum_step_hafnia_less_silica_eV": -1.071, "slab_gap_eV": 1.619, "highest_filled_state_shares": {"Si": 0.0, "O": 0.93, "Hf": 0.06, "V": 0.0, "Lu": 0.0}, "lowest_empty_state_shares": {"Si": 0.0, "O": 0.25, "Hf": 0.01, "V": 0.73, "Lu": 0.01}, "threshold_shift_V": -0.348, "largest_force_left_eV_per_angstrom": 0.07, "dopants": {"Lu": {"effective_coordination_number": 5.49, "oxygen_bond_angstrom": 2.204, "share_of_its_oxygens_on_Si": 0.26, "share_of_its_oxygens_on_Hf": 0.53}, "V": {"effective_coordination_number": 3.67, "oxygen_bond_angstrom": 1.704, "share_of_its_oxygens_on_Si": 0.2, "share_of_its_oxygens_on_Hf": 0.47}}, "Si_O_Si_bridges": 43, "oxygens_on_one_Si": 10, "O_O_bonds": 0}, "structure_from_the_learned_potentials": {"cell_angstrom": [10.5, 10.5, 30.0], "elements": "Si O O Si Si Si Si O O Si Si O Si O O O O O O Si O O Si O O O O Si O Si O Si O O O O O O Si O O O Si O Si O Si Si O Si O Si Si O O Si O O O O O O O Si O Si O O O O O O O O O Hf Hf Hf O O O Hf O Hf O Hf O Hf Hf Hf O O O Hf O O Hf Hf O O Hf Hf O O O Hf O O Hf O O Hf O O O O O Hf Hf O O Hf O O Hf O O Hf Hf O O O O O O O O O O O Hf O O O V O V Lu O O O O O V Lu O V O O Lu O O O Lu O O O O", "tags": "000110000011010101110110011001011111011101001111100011011110010010101010121212222212222122112112112121211122111211212122112212222111211211211122111111111111111111111111", "positions_angstrom": [[0.76, 0.581, 6.126], [4.452, 4.374, 8.292], [8.65, 3.185, 7.015], [3.594, 3.468, 12.371], [9.685, 4.061, 10.797], [4.683, 7.5, 6.826], [5.706, 1.906, 6.219], [0.191, 9.733, 6.833], [2.17, 0.05, 5.474], [8.631, 1.666, 6.426], [6.504, 7.045, 10.851], [4.977, 7.017, 10.309], [9.533, 9.768, 7.975], [0.594, 7.402, 15.59], [4.379, 6.017, 6.213], [0.521, 3.138, 11.109], [1.183, 1.844, 7.051], [0.907, 0.379, 11.546], [6.423, 9.757, 14.646], [7.832, 1.574, 11.772], [5.341, 3.475, 5.954], [6.117, 10.176, 8.949], [5.962, 2.409, 13.844], [3.704, 10.429, 7.729], [3.813, 7.754, 8.181], [4.393, 9.638, 10.386], [9.93, 5.544, 11.535], [9.352, 4.511, 7.619], [2.787, 3.875, 6.315], [2.762, 7.892, 12.442], [4.206, 8.718, 5.835], [9.55, 7.086, 15.25], [10.208, 9.928, 9.432], [7.379, 1.779, 13.319], [10.368, 2.054, 13.302], [2.516, 2.125, 12.643], [7.197, 1.58, 5.676], [6.773, 8.662, 11.224], [3.581, 3.406, 9.356], [6.701, 6.036, 12.041], [8.646, 0.603, 7.668], [3.485, 4.016, 10.85], [1.56, 3.396, 7.263], [2.054, 3.38, 8.808], [3.916, 8.097, 9.799], [4.133, 7.244, 13.025], [10.32, 6.966, 12.306], [0.933, 1.922, 12.077], [9.405, 6.991, 13.651], [7.62, 7.162, 7.974], [9.89, 1.242, 5.433], [4.726, 0.668, 8.759], [6.069, 9.93, 10.535], [3.416, 4.573, 13.467], [8.622, 8.436, 7.971], [10.128, 9.954, 11.033], [7.379, 6.758, 9.517], [3.995, 1.828, 9.655], [4.801, 1.356, 14.303], [9.582, 4.357, 9.215], [0.354, 4.46, 6.984], [8.87, 5.784, 16.002], [4.675, 0.869, 5.499], [4.265, 4.461, 6.668], [8.886, 0.36, 11.557], [3.661, 10.243, 6.104], [2.629, 7.959, 10.788], [8.454, 5.859, 7.39], [3.426, 6.823, 15.706], [5.608, 1.663, 7.836], [8.432, 3.02, 11.22], [6.298, 7.531, 7.087], [2.223, 5.365, 20.195], [6.528, 1.514, 24.565], [7.476, 7.225, 18.986], [5.09, 1.513, 23.039], [3.026, 0.531, 14.38], [10.345, 5.008, 23.035], [6.202, 10.262, 22.752], [8.973, 5.007, 24.503], [3.676, 6.768, 22.56], [10.34, 1.512, 23.036], [10.316, 6.806, 18.951], [5.087, 8.514, 23.045], [3.674, 10.266, 22.557], [7.675, 10.261, 24.137], [8.934, 3.253, 22.552], [3.522, 6.818, 20.487], [7.678, 6.76, 24.137], [7.678, 3.258, 24.135], [9.838, 8.515, 20.879], [1.578, 5.241, 17.024], [3.717, 8.518, 24.517], [0.759, 4.79, 18.837], [10.127, 4.935, 20.842], [8.928, 6.763, 22.552], [3.335, 10.408, 20.527], [6.118, 1.429, 19.312], [1.276, 8.513, 24.564], [1.77, 3.177, 19.0], [2.425, 6.763, 24.142], [8.747, 3.265, 20.32], [6.211, 3.261, 22.744], [6.205, 8.646, 16.983], [7.119, 10.027, 19.522], [3.138, 3.316, 20.396], [0.962, 3.26, 22.744], [6.534, 5.009, 24.565], [8.907, 0.003, 20.445], [9.894, 10.038, 18.791], [8.587, 8.236, 15.957], [2.427, 3.26, 24.138], [7.591, 4.979, 20.53], [4.876, 8.581, 20.849], [0.954, 6.762, 22.751], [2.124, 7.78, 17.89], [0.952, 10.264, 22.751], [8.9, 6.565, 20.404], [2.423, 10.264, 24.141], [8.969, 8.513, 24.507], [4.755, 6.794, 18.898], [5.915, 8.515, 19.047], [3.718, 1.513, 24.513], [3.683, 3.259, 22.556], [7.178, 6.819, 16.708], [6.203, 6.764, 22.753], [1.281, 5.01, 24.564], [10.339, 8.513, 23.037], [5.094, 5.01, 23.04], [7.246, 2.974, 18.669], [5.21, 3.085, 12.518], [2.234, 8.558, 20.522], [8.924, 10.263, 22.55], [4.648, 5.068, 20.967], [4.96, 1.181, 20.93], [6.529, 8.512, 24.567], [2.39, 1.506, 20.874], [4.682, 3.017, 19.156], [1.276, 1.516, 24.566], [7.562, 1.629, 20.703], [0.695, 8.64, 19.165], [10.034, 1.619, 20.87], [3.722, 5.012, 24.509], [8.968, 1.507, 24.51], [7.452, 9.908, 15.91], [7.042, 0.714, 16.852], [10.111, 1.328, 14.893], [8.045, 3.662, 16.773], [3.234, 1.58, 16.735], [6.363, 3.616, 14.826], [6.557, 5.078, 17.253], [8.961, 0.079, 15.031], [2.908, 9.389, 13.249], [1.98, 6.796, 16.514], [4.755, 8.268, 14.815], [6.461, 0.876, 11.164], [3.294, 0.124, 17.409], [1.194, 0.732, 15.159], [2.06, 10.358, 18.555], [5.444, 5.354, 13.579], [9.694, 2.517, 15.934], [1.381, 7.085, 12.781], [9.493, 3.928, 18.484], [5.904, 4.811, 19.229], [3.45, 9.686, 15.908], [10.046, 8.403, 11.532], [6.159, 6.741, 15.027], [4.625, 10.392, 18.637]]}, "structure_after_r2SCAN": {"cell_angstrom": [10.5, 10.5, 30.0], "elements": "Si O O Si Si Si Si O O Si Si O Si O O O O O O Si O O Si O O O O Si O Si O Si O O O O O O Si O O O Si O Si O Si Si O Si O Si Si O O Si O O O O O O O Si O Si O O O O O O O O O Hf Hf Hf O O O Hf O Hf O Hf O Hf Hf Hf O O O Hf O O Hf Hf O O Hf Hf O O O Hf O O Hf O O Hf O O O O O Hf Hf O O Hf O O Hf O O Hf Hf O O O O O O O O O O O Hf O O O V O V Lu O O O O O V Lu O V O O Lu O O O Lu O O O O", "tags": "000110000011010101110110011001011111011101001111100011011110010010101010121212222212222122112112112121211122111211212122112212222111211211211122111111111111111111111111", "positions_angstrom": [[0.76, 0.581, 6.126], [4.452, 4.374, 8.292], [8.65, 3.185, 7.015], [3.504, 3.377, 12.341], [9.592, 3.987, 10.78], [4.683, 7.5, 6.826], [5.706, 1.906, 6.219], [0.191, 9.733, 6.833], [2.17, 0.05, 5.474], [8.631, 1.666, 6.426], [6.495, 6.934, 10.832], [4.979, 6.848, 10.265], [9.533, 9.768, 7.975], [0.417, 7.481, 15.735], [4.379, 6.017, 6.213], [0.43, 3.053, 11.036], [1.183, 1.844, 7.051], [0.825, 0.297, 11.592], [6.283, 9.533, 14.398], [7.75, 1.475, 11.755], [5.341, 3.475, 5.954], [5.993, 10.114, 9.02], [5.804, 2.228, 13.793], [3.704, 10.429, 7.729], [3.813, 7.754, 8.181], [4.342, 9.404, 10.54], [9.811, 5.439, 11.57], [9.352, 4.511, 7.619], [2.787, 3.875, 6.315], [2.694, 7.653, 12.392], [4.206, 8.718, 5.835], [9.415, 7.067, 15.258], [10.192, 9.902, 9.44], [7.282, 1.703, 13.298], [10.249, 2.041, 13.252], [2.412, 2.049, 12.56], [7.197, 1.58, 5.676], [6.755, 8.542, 11.215], [3.578, 3.398, 9.354], [6.696, 5.913, 12.014], [8.646, 0.603, 7.668], [3.447, 4.001, 10.846], [1.56, 3.396, 7.263], [2.054, 3.38, 8.808], [3.898, 7.937, 9.82], [4.051, 7.049, 13.037], [10.246, 6.863, 12.305], [0.818, 1.868, 12.038], [9.359, 6.984, 13.654], [7.62, 7.162, 7.974], [9.89, 1.242, 5.433], [4.726, 0.668, 8.759], [5.967, 9.797, 10.604], [3.333, 4.429, 13.482], [8.622, 8.436, 7.971], [10.066, 9.865, 11.039], [7.394, 6.714, 9.504], [3.993, 1.809, 9.669], [4.637, 1.163, 14.194], [9.582, 4.357, 9.215], [0.354, 4.46, 6.984], [8.747, 5.761, 15.957], [4.675, 0.869, 5.499], [4.265, 4.461, 6.668], [8.808, 0.259, 11.546], [3.661, 10.243, 6.104], [2.582, 7.681, 10.739], [8.454, 5.859, 7.39], [3.19, 6.739, 15.837], [5.608, 1.663, 7.836], [8.344, 2.917, 11.165], [6.298, 7.531, 7.087], [1.662, 5.155, 20.092], [5.922, 1.357, 24.42], [7.008, 7.141, 18.887], [4.484, 1.356, 22.894], [2.847, 0.343, 14.118], [9.739, 4.851, 22.89], [5.596, 10.104, 22.607], [8.366, 4.85, 24.358], [3.07, 6.611, 22.415], [9.734, 1.355, 22.891], [9.756, 6.632, 18.794], [4.481, 8.357, 22.9], [3.068, 10.109, 22.412], [7.069, 10.104, 23.992], [8.328, 3.095, 22.407], [2.956, 6.654, 20.275], [7.072, 6.603, 23.992], [7.072, 3.1, 23.99], [9.281, 8.35, 20.74], [1.178, 5.073, 16.868], [3.11, 8.361, 24.372], [0.236, 4.606, 18.676], [9.57, 4.758, 20.69], [8.322, 6.605, 22.407], [2.732, 10.208, 20.385], [5.536, 1.258, 19.297], [0.67, 8.356, 24.419], [1.263, 3.013, 18.808], [1.819, 6.605, 23.996], [8.189, 3.078, 20.2], [5.605, 3.104, 22.599], [5.913, 8.522, 16.814], [6.581, 9.894, 19.362], [2.587, 3.137, 20.251], [0.355, 3.103, 22.599], [5.927, 4.852, 24.42], [8.351, -0.174, 20.301], [9.368, 9.848, 18.664], [8.391, 8.197, 15.915], [1.821, 3.103, 23.993], [7.042, 4.82, 20.359], [4.298, 8.42, 20.654], [0.348, 6.605, 22.606], [1.814, 7.337, 18.167], [0.346, 10.106, 22.606], [8.358, 6.387, 20.284], [1.817, 10.106, 23.996], [8.362, 8.355, 24.362], [4.32, 6.61, 18.743], [5.392, 8.365, 18.854], [3.112, 1.356, 24.368], [3.077, 3.102, 22.411], [7.048, 6.672, 16.712], [5.597, 6.606, 22.608], [0.675, 4.853, 24.419], [9.733, 8.356, 22.892], [4.488, 4.853, 22.895], [6.7, 2.721, 18.563], [5.105, 2.943, 12.465], [1.618, 8.415, 20.502], [8.318, 10.106, 22.405], [4.094, 4.94, 20.801], [4.324, 1.056, 20.826], [5.922, 8.354, 24.422], [1.793, 1.315, 20.662], [4.151, 2.873, 19.032], [0.669, 1.359, 24.421], [6.978, 1.461, 20.659], [0.157, 8.442, 19.073], [9.459, 1.452, 20.714], [3.116, 4.854, 24.364], [8.362, 1.35, 24.365], [7.31, 9.785, 15.65], [6.954, 0.706, 16.428], [9.972, 1.208, 14.792], [7.573, 3.219, 16.696], [2.852, 1.552, 16.873], [6.153, 3.407, 14.833], [6.413, 4.923, 17.201], [8.866, -0.091, 14.784], [2.771, 9.173, 13.111], [1.718, 6.634, 16.602], [4.597, 8.104, 14.901], [6.37, 0.751, 11.202], [2.827, 0.019, 17.274], [1.085, 0.622, 15.026], [1.558, 10.044, 18.344], [5.37, 5.237, 13.526], [9.459, 2.323, 15.861], [1.31, 6.875, 12.76], [9.008, 3.653, 18.368], [5.376, 4.646, 19.044], [3.255, 9.67, 15.762], [10.03, 8.309, 11.516], [6.004, 6.555, 15.029], [4.127, 10.219, 18.507]]}, "run_times": ["melt and quench of 2 cells with the learned potential PET-MAD, 64 runs (168 atoms): 2,407 to 5,410 s each on 4 vCPUs (AMD EPYC, Intel Xeon).", "r²SCAN relaxation, 128 runs (168 atoms): 108 to 1,601 s each on 16 vCPUs (AMD EPYC, Intel Xeon).", "HSE06 single point, 4 runs (168 atoms): 664 to 1,218 s each on 16 vCPUs (AMD EPYC, Intel Xeon)."]}